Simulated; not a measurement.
{"formula": "ZnGa2Se2S2", "space_group": "P1", "property": "electric field gradients and quadrupole couplings", "method": {"name": "r²SCAN", "program": "dft", "known_error": "In our tests on 74 crystals, 83 quadrupole couplings of various elements lay typically 10% from the measured ones, and within 25% four times in five, though small ones can be far off."}, "notes": ["The gradients are for atoms at rest. Vzz is the tensor's principal value of largest size. A coupling is the size of eQVzz/h, for the isotope's tabulated quadrupole moment Q (Stone, IAEA, INDC(NDS)-0833, 2021). A site's number counts its element's sites in the structure's order.", "The remaining notes are on the crystal's structure and ground state.", "The gap in r²SCAN is typically 20 to 30% too narrow, by our tests."], "values": {"sites": {"Zn": {"Vzz_1e21_V_per_m2": 1.0, "asymmetry": 0.26, "isotope": "67Zn", "quadrupole_coupling_size_MHz": 2.96, "highest_NQR_line_MHz": 0.877}, "Ga1": {"Vzz_1e21_V_per_m2": -0.7, "asymmetry": 0.4, "Vzz_axis": "at 36° to its shortest bond (to S)", "isotope": "69Ga", "quadrupole_coupling_size_MHz": 2.88, "highest_NQR_line_MHz": 1.48}, "Ga2": {"Vzz_1e21_V_per_m2": -0.36, "asymmetry": 0.73, "Vzz_axis": "at 14° to its shortest bond (to S)", "isotope": "69Ga", "quadrupole_coupling_size_MHz": 1.49, "highest_NQR_line_MHz": 0.811}, "Se1": {"Vzz_1e21_V_per_m2": -19.9, "asymmetry": 0.53}, "Se2": {"Vzz_1e21_V_per_m2": -20.4, "asymmetry": 0.52}, "S1": {"Vzz_1e21_V_per_m2": -10.1, "asymmetry": 0.49, "isotope": "33S", "quadrupole_coupling_size_MHz": 17.0, "highest_NQR_line_MHz": 8.83}, "S2": {"Vzz_1e21_V_per_m2": -10.3, "asymmetry": 0.51, "isotope": "33S", "quadrupole_coupling_size_MHz": 17.3, "highest_NQR_line_MHz": 9.03}}}, "structure": {"cell": {"a": 5.427, "b": 5.458, "c": 6.532, "alpha": 113.81, "beta": 114.32, "gamma": 90.05}, "sites": [["Zn", "1a", 0, 0, 0], ["Ga", "1a", 0.2604, 0.7597, 0.4988], ["Ga", "1a", 0.4989, 0.518, 0.9976], ["Se", "1a", 0.1065, 0.1421, 0.7287], ["Se", "1a", 0.8692, 0.3859, 0.269], ["S", "1a", 0.3841, 0.8827, 0.2522], ["S", "1a", 0.6221, 0.63, 0.745]], "relaxed_in": "r²SCAN", "starting_structure": "a calculated one from the Open Quantum Materials Database"}, "ground_state": {"method": "r²SCAN", "program": "dft", "energy_above_hull_meV_per_atom": 5, "magnetic_order": "none"}, "notes_on_the_results": {"notes": ["By Löwdin's projections, Ga1's p orbital along the axis of Vzz holds 0.57 electrons, and the two across it 0.57 each on average; Ga2's p orbital along the axis of Vzz holds 0.56 electrons, and the two across it 0.57 each on average. These counts move charge from anions to cations, so they compare only between sites with like neighbours, and to about 0.03 electron. In our tests an imbalance of under 0.2 electron followed the gradient poorly."]}, "run_times": {"this_property": ["r²SCAN single point with electric field gradients (7 atoms, 294 k-points): 13 s on 16 vCPUs (AMD EPYC).", "r²SCAN single point (7 atoms, 294 k-points): 12 s on 16 vCPUs (AMD EPYC).", "Together these used 6.7 vCPU-minutes."]}}